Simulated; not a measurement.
{"material": "PdSn₄ on Ga₂AsP(001)", "family": "metallic compounds on III–V and II–VI semiconductors", "design": {"semiconductor": "Ga2AsP", "face": "(001)", "contact": "PdSn4"}, "name": "PdSn₄ on Ga₂AsP(001)", "semiconductor": "Ga2AsP", "semiconductor_face": "(001)", "contact": "PdSn4", "contact_structure": "relaxed from COD 1536196", "contact_space_group": "Ccce", "spin": "none, so any magnetic order is left out", "terminating_element": null, "segregated_element": null, "method": "Periodic cells of alternating semiconductor and contact, each with two interfaces and its own orientation of the contact, which takes the strain. The learned potential PET-MAD chose each cell's endings and arrangement. Our DFT code then relaxed all but the semiconductor's middle in r²SCAN (PAW, 480 eV). That build's own runs of the bulk crystals set its energies and levels against tables of the crystals' lattices, energies of formation and HSE06 band edges. Those tables and the comparison with measurements were made beforehand, with older builds of our DFT code. The potential searched cell 1 twice, on slabs with 6 and with 12 Å of the contact, and the first structure was kept unless the second was over 0.02 J/m² lower by that potential. A barrier joins r²SCAN's Fermi level to the bulk's HSE06 band edges through the electrostatic potential in that middle, with spin–orbit coupling in the valence edge. It and the interface energy are means of the cell's two interfaces. The interface energy is against the bulk semiconductor and the strained contact, whose strain energy is the learned potential's, at the chemical potentials given, which are in the middle of any range that is left free, and against the pure element for any added atoms. That with no reservoir has each cell at the potentials that favour it least, of those that the two crystals allow with the difference between the two mixed elements held as given. A relaxation has settled once its forces are under 0.12 eV/Å and the next step promises under 0.03 eV, or once they are under 0.35 eV/Å and two steps have gained under 0.03 eV.", "check_against_measurements": {"summary": "This method failed its comparison with measurements on such contacts. Against 47 published barriers of cleanly laid contacts on III–V crystals, nearly all pure metals and two on an antimony-covered face, it was 0.30 eV off (root mean square), and 0.19 eV too low on average. The difference between two contacts on one crystal was 0.22 eV off, which is worse than the 0.17 eV of predicting none, though the difference between two semiconductors under one metal did beat that. These compounds, the ordered alloys and interface energies are unchecked. So these values are this method's, and aren't known to be a real contact's.", "properties": {}}, "notes": ["arsenic's chemical potential is against its layers as r²SCAN relaxed them, which lie much further apart than in grey arsenic", "every interface is clean and at 0 K; the search lets the outer 3 to 4 Å of each crystal mix, which for a reactive metal can take up most or all of the contact, as that may be only 11 Å thick", "the search is short and can miss the lowest arrangement, and the barriers have no image lowering or band bending", "the k-mesh is shifted to leave out the zone's centre, so states at a band's very edge aren't sampled; a negative barrier means that the Fermi level lies in the band, and its size is rough", "VASP supplied the band edges' small steps from the k-mesh to the true extrema, and the spin–orbit shift", "the two mixed elements' chemical potentials differ as the energies of formation of GaAs and GaP do, or as nearly as the contact allows", "Ga₂AsP is an ordered crystal, which stands for the alloy with equal parts"], "caution": "Some of these results are doubtful; see the notes after them.", "electron_barrier_eV": 1.13, "hole_barrier_eV": 0.68, "hse06_band_gap_eV": 1.81, "interface_energy_J_per_m2": 0.65, "interface_energy_with_no_reservoir_J_per_m2": 0.85, "values_are": "means over the cells", "cells_without_a_result": 0, "barrier_standard_error_eV": 0.1, "barrier_standard_error_is": "from these cells' scatter", "chemical_potentials_against_the_elements_eV": {"Ga": -0.44, "As": -0.44, "P": -0.59, "Pd": -0.63, "Sn": -0.16}, "cells": [{"contact_face": "(010)", "contact_strains_percent": [-3.4, -4.3], "area_angstrom2": 77.2, "formula": "As25Ga44P20Pd13Sn45", "electron_barrier_eV": 1.24, "hole_barrier_eV": 0.57, "interface_energy_J_per_m2": 0.65, "rough_electron_barriers_at_the_semiconductors_upper_and_lower_faces_from_the_field_in_its_middle_eV": [1.09, 1.38], "k_mesh": [4, 4, 1], "largest_force_eV_per_angstrom": 0.067, "relaxation_settled": true, "thickest_mixed_layer_angstrom": 0.0, "contact_atoms": 58, "contact_atoms_over_3.6_angstrom_from_the_semiconductors": 44, "structure_from_the_learned_potential": {"lattice_angstrom": [[-7.861, 3.931, 0.0], [-3.93, -7.861, 0.0], [-2.127, -1.635, 43.33]], "species": ["Sn", "Sn", "Sn", "Sn", "Sn", "Sn", "Sn", "Sn", "Pd", "Pd", "Pd", "Pd", "Sn", "Sn", "Sn", "Sn", "Sn", "Sn", "Sn", "Sn", "Pd", "Ga", "Ga", "Ga", "Ga", "As", "As", "As", "As", "As", "Ga", "Ga", "Ga", "Ga", "Ga", "P", "P", "P", "P", "P", "Ga", "Ga", "Ga", "Ga", "Ga", "As", "As", "As", "As", "As", "Ga", "Ga", "Ga", "Ga", "Ga", "P", "P", "P", "P", "P", "Ga", "Ga", "Ga", "Ga", "Ga", "As", "As", "As", "As", "As", "Ga", "Ga", "Ga", "Ga", "Ga", "P", "P", "P", "P", "P", "Ga", "Ga", "Ga", "Ga", "Ga", "As", "As", "As", "As", "As", "Ga", "Ga", "Ga", "Ga", "Ga", "P", "P", "P", "P", "P", "Ga", "Ga", "Ga", "Ga", "Ga", "As", "As", "As", "As", "As", "Sn", "Sn", "Sn", "Sn", "Sn", "Sn", "Pd", "Pd", "Pd", "Pd", "Sn", "Sn", "Sn", "Sn", "Sn", "Sn", "Sn", "Sn", "Sn", "Sn", "Sn", "Sn", "Sn", "Sn", "Sn", "Pd", "Pd", "Pd", "Pd", "Sn", "Sn", "Sn", "Sn", "Sn", "Sn", "Sn", "Sn"], "cartesian_positions_angstrom": [[-2.781, -2.552, -16.777], [-5.936, -5.863, -16.757], [-4.647, 0.144, -16.726], [-6.036, -2.603, -16.696], [-7.955, 3.268, -16.725], [-10.542, -1.826, -16.711], [-8.662, -4.456, -16.693], [-7.887, 0.039, -16.667], [-2.386, -0.285, -15.258], [-4.372, -4.191, -15.229], [-8.286, -2.211, -15.117], [-6.274, 1.705, -15.117], [-5.68, -6.052, -13.542], [-3.069, -2.393, -13.53], [-8.178, 2.951, -13.517], [-7.429, -0.207, -13.482], [-9.091, -4.265, -13.449], [-10.528, -1.633, -13.405], [-4.455, 0.33, -13.409], [-6.104, -2.97, -13.316], [-3.201, -3.928, -11.351], [-7.734, -3.911, -11.151], [-8.572, 0.017, -11.044], [-0.79, 0.014, -10.971], [-3.309, 0.016, -10.947], [-3.907, -5.811, -9.851], [-3.88, -2.071, -9.818], [-7.92, 1.967, -9.729], [-7.91, -1.953, -9.736], [-7.804, -5.852, -9.703], [-5.854, -1.961, -8.366], [-5.908, 1.958, -8.324], [-9.884, -2.042, -8.298], [-5.818, -5.816, -8.291], [-2.004, -1.982, -8.247], [-9.836, -3.969, -6.943], [-1.974, -3.976, -6.947], [-5.888, -3.884, -6.944], [-5.888, -0.011, -6.985], [-1.96, 0.031, -6.961], [-7.861, -3.931, -5.61], [-7.861, 0.0, -5.61], [-3.93, -3.931, -5.61], [-3.93, 0.0, -5.61], [0.0, 0.0, -5.61], [-7.861, -1.965, -4.171], [-7.861, 1.965, -4.171], [-3.93, -1.965, -4.171], [-3.93, 1.965, -4.171], [-3.93, -5.896, -4.171], [-9.826, -1.965, -2.731], [-1.965, -1.965, -2.731], [-5.896, -1.965, -2.731], [-5.896, 1.965, -2.731], [-5.896, -5.896, -2.731], [-9.826, -3.931, -1.39], [-1.965, -3.931, -1.39], [-5.896, -3.931, -1.39], [-5.896, 0.0, -1.39], [-1.965, 0.0, -1.39], [-7.861, -3.931, -0.048], [-7.861, 0.0, -0.048], [-3.93, -3.931, -0.048], [-3.93, 0.0, -0.048], [0.0, 0.0, -0.048], [-7.861, -1.965, 1.39], [-7.861, 1.965, 1.39], [-3.93, -1.965, 1.39], [-3.93, 1.965, 1.39], [-3.93, -5.896, 1.39], [-9.826, -1.965, 2.83], [-1.965, -1.965, 2.83], [-5.896, -1.965, 2.83], [-5.896, 1.965, 2.83], [-5.896, -5.896, 2.83], [-9.826, -3.931, 4.172], [-1.965, -3.931, 4.172], [-5.896, -3.931, 4.172], [-5.896, 0.0, 4.172], [-1.965, 0.0, 4.172], [-7.861, -3.931, 5.513], [-7.861, 0.0, 5.513], [-3.93, -3.931, 5.513], [-3.93, 0.0, 5.513], [0.0, 0.0, 5.513], [-7.854, -1.967, 6.944], [-7.872, 1.967, 6.957], [-3.922, -1.966, 6.963], [-3.936, 1.964, 6.948], [-3.932, -5.897, 6.959], [-5.903, 1.966, 8.379], [-9.812, -1.966, 8.377], [-5.896, -1.965, 8.382], [-5.909, -5.896, 8.385], [-1.962, -1.959, 8.415], [-9.812, -3.933, 9.72], [-5.884, -3.925, 9.733], [-5.926, 0.0, 9.738], [-9.782, -0.021, 9.752], [-1.998, 0.02, 9.762], [-11.778, -3.908, 11.044], [-3.898, -3.945, 11.05], [-7.849, -3.919, 11.067], [-4.002, -0.005, 11.095], [-7.834, 0.011, 11.157], [-3.909, -2.003, 12.511], [-3.91, -5.893, 12.521], [-7.986, 2.048, 12.519], [-7.855, -5.884, 12.531], [-7.884, -2.013, 12.603], [-5.961, 2.417, 14.149], [-5.848, -2.688, 14.18], [-5.868, -6.313, 14.29], [-9.865, -1.796, 14.412], [-2.076, -1.579, 14.448], [-6.451, 0.028, 15.633], [-9.099, 0.304, 15.996], [-10.212, -3.793, 16.18], [-5.66, -4.47, 16.189], [-4.542, -1.66, 16.301], [-8.204, -5.036, 17.443], [-7.712, 2.109, 17.494], [-4.435, -6.563, 17.491], [-9.089, -1.849, 17.669], [-3.236, 0.082, 17.719], [-3.301, -3.54, 17.692], [-6.283, -2.637, 18.099], [-7.72, 1.467, 20.414], [-5.812, -4.422, 20.58], [-8.999, -4.528, 20.406], [-3.132, -2.619, 20.528], [-9.154, -1.342, 20.598], [-3.243, 0.645, 20.572], [-3.941, -7.061, 20.436], [-5.923, -1.176, 20.666], [-5.484, 1.12, 22.116], [-3.533, -4.86, 22.145], [-1.519, -0.921, 22.07], [-7.498, -2.874, 22.192], [-5.072, -6.558, 23.712], [-7.071, -0.607, 23.737], [-7.175, 2.591, 23.718], [-5.206, -3.282, 23.686], [-7.885, -5.102, 23.749], [-1.973, -3.143, 23.706], [-9.735, -2.457, 23.78], [-3.815, -0.482, 23.68]]}, "structure_relaxed_in_r2scan": {"lattice_angstrom": [[-7.861, 3.931, 0.0], [-3.93, -7.861, 0.0], [-2.134, -1.609, 43.34]], "species": ["Sn", "Sn", "Sn", "Sn", "Sn", "Sn", "Sn", "Sn", "Pd", "Pd", "Pd", "Pd", "Sn", "Sn", "Sn", "Sn", "Sn", "Sn", "Sn", "Sn", "Pd", "Ga", "Ga", "Ga", "Ga", "As", "As", "As", "As", "As", "Ga", "Ga", "Ga", "Ga", "Ga", "P", "P", "P", "P", "P", "Ga", "Ga", "Ga", "Ga", "Ga", "As", "As", "As", "As", "As", "Ga", "Ga", "Ga", "Ga", "Ga", "P", "P", "P", "P", "P", "Ga", "Ga", "Ga", "Ga", "Ga", "As", "As", "As", "As", "As", "Ga", "Ga", "Ga", "Ga", "Ga", "P", "P", "P", "P", "P", "Ga", "Ga", "Ga", "Ga", "Ga", "As", "As", "As", "As", "As", "Ga", "Ga", "Ga", "Ga", "Ga", "P", "P", "P", "P", "P", "Ga", "Ga", "Ga", "Ga", "Ga", "As", "As", "As", "As", "As", "Sn", "Sn", "Sn", "Sn", "Sn", "Sn", "Pd", "Pd", "Pd", "Pd", "Sn", "Sn", "Sn", "Sn", "Sn", "Sn", "Sn", "Sn", "Sn", "Sn", "Sn", "Sn", "Sn", "Sn", "Sn", "Pd", "Pd", "Pd", "Pd", "Sn", "Sn", "Sn", "Sn", "Sn", "Sn", "Sn", "Sn"], "cartesian_positions_angstrom": [[-2.762, -2.55, -16.771], [-5.962, -5.86, -16.739], [-4.657, 0.105, -16.721], [-6.025, -2.568, -16.725], [-7.955, 3.298, -16.741], [-10.551, -1.876, -16.713], [-8.62, -4.456, -16.689], [-7.928, 0.042, -16.688], [-2.385, -0.309, -15.239], [-4.355, -4.184, -15.258], [-8.281, -2.196, -15.1], [-6.291, 1.714, -15.181], [-5.646, -6.036, -13.549], [-3.157, -2.347, -13.506], [-8.154, 3.002, -13.488], [-7.34, -0.204, -13.469], [-9.133, -4.268, -13.455], [-10.54, -1.634, -13.41], [-4.454, 0.393, -13.371], [-6.113, -2.985, -13.327], [-3.214, -3.926, -11.359], [-7.719, -3.916, -11.174], [-8.55, 0.023, -11.083], [-0.799, -0.003, -10.935], [-3.312, 0.008, -10.915], [-3.893, -5.817, -9.832], [-3.882, -2.078, -9.786], [-7.922, 1.951, -9.702], [-7.905, -1.952, -9.746], [-7.818, -5.84, -9.694], [-5.865, -1.958, -8.353], [-5.905, 1.956, -8.312], [-9.869, -2.038, -8.292], [-5.816, -5.812, -8.289], [-2.004, -1.989, -8.222], [-9.834, -3.966, -6.938], [-1.971, -3.981, -6.935], [-5.894, -3.883, -6.937], [-5.888, -0.008, -6.975], [-1.96, 0.032, -6.955], [-7.861, -3.931, -5.61], [-7.861, 0.0, -5.61], [-3.93, -3.931, -5.61], [-3.93, 0.0, -5.61], [0.0, 0.0, -5.61], [-7.861, -1.965, -4.171], [-7.861, 1.965, -4.171], [-3.93, -1.965, -4.171], [-3.93, 1.965, -4.171], [-3.93, -5.896, -4.171], [-9.826, -1.965, -2.731], [-1.965, -1.965, -2.731], [-5.896, -1.965, -2.731], [-5.896, 1.965, -2.731], [-5.896, -5.896, -2.731], [-9.826, -3.931, -1.39], [-1.965, -3.931, -1.39], [-5.896, -3.931, -1.39], [-5.896, 0.0, -1.39], [-1.965, 0.0, -1.39], [-7.861, -3.931, -0.048], [-7.861, 0.0, -0.048], [-3.93, -3.931, -0.048], [-3.93, 0.0, -0.048], [0.0, 0.0, -0.048], [-7.861, -1.965, 1.39], [-7.861, 1.965, 1.39], [-3.93, -1.965, 1.39], [-3.93, 1.965, 1.39], [-3.93, -5.896, 1.39], [-9.826, -1.965, 2.83], [-1.965, -1.965, 2.83], [-5.896, -1.965, 2.83], [-5.896, 1.965, 2.83], [-5.896, -5.896, 2.83], [-9.826, -3.931, 4.172], [-1.965, -3.931, 4.172], [-5.896, -3.931, 4.172], [-5.896, 0.0, 4.172], [-1.965, 0.0, 4.172], [-7.861, -3.931, 5.513], [-7.861, 0.0, 5.513], [-3.93, -3.931, 5.513], [-3.93, 0.0, 5.513], [0.0, 0.0, 5.513], [-7.856, -1.966, 6.942], [-7.87, 1.966, 6.954], [-3.92, -1.965, 6.96], [-3.935, 1.965, 6.948], [-3.931, -5.896, 6.957], [-5.902, 1.96, 8.378], [-9.813, -1.966, 8.379], [-5.896, -1.965, 8.378], [-5.907, -5.899, 8.386], [-1.96, -1.961, 8.416], [-9.812, -3.937, 9.707], [-5.877, -3.923, 9.718], [-5.926, -0.004, 9.729], [-9.787, -0.021, 9.749], [-1.996, 0.017, 9.754], [-11.777, -3.908, 11.035], [-3.9, -3.936, 11.048], [-7.843, -3.93, 11.041], [-4.002, -0.017, 11.084], [-7.836, 0.004, 11.147], [-3.911, -2.002, 12.518], [-3.902, -5.889, 12.508], [-7.966, 2.042, 12.502], [-7.838, -5.89, 12.496], [-7.889, -2.025, 12.571], [-5.931, 2.374, 14.126], [-5.877, -2.62, 14.191], [-5.861, -6.329, 14.246], [-9.852, -1.797, 14.377], [-2.049, -1.564, 14.413], [-6.396, 0.08, 15.755], [-9.131, 0.299, 15.967], [-10.22, -3.789, 16.13], [-5.67, -4.482, 16.129], [-4.494, -1.7, 16.282], [-8.21, -5.05, 17.384], [-7.707, 2.118, 17.497], [-4.463, -6.599, 17.439], [-9.052, -1.863, 17.64], [-3.259, 0.083, 17.723], [-3.327, -3.603, 17.7], [-6.263, -2.646, 18.084], [-7.753, 1.482, 20.43], [-5.809, -4.412, 20.605], [-8.979, -4.552, 20.436], [-3.111, -2.625, 20.564], [-9.17, -1.376, 20.597], [-3.279, 0.605, 20.593], [-3.962, -7.048, 20.449], [-5.94, -1.161, 20.685], [-5.514, 1.111, 22.176], [-3.528, -4.863, 22.208], [-1.533, -0.899, 22.145], [-7.491, -2.868, 22.218], [-5.082, -6.542, 23.75], [-7.086, -0.602, 23.767], [-7.168, 2.628, 23.751], [-5.192, -3.266, 23.71], [-7.904, -5.091, 23.754], [-1.951, -3.153, 23.734], [-9.727, -2.464, 23.795], [-3.823, -0.459, 23.734]]}}, {"contact_face": "(110)", "contact_strains_percent": [-3.4, -6.2], "area_angstrom2": 77.2, "formula": "As25Ga46P25Pd8Sn35", "electron_barrier_eV": 1.03, "hole_barrier_eV": 0.78, "interface_energy_J_per_m2": 0.65, "k_mesh": [4, 4, 1], "largest_force_eV_per_angstrom": 0.056, "relaxation_settled": true, "thickest_mixed_layer_angstrom": 0.0, "contact_atoms": 43, "contact_atoms_over_3.6_angstrom_from_the_semiconductors": 32, "structure_from_the_learned_potential": {"lattice_angstrom": [[-7.861, 3.931, 0.0], [-3.93, -7.861, 0.0], [-3.149, -0.664, 41.416]], "species": ["Sn", "Pd", "Pd", "Sn", "Sn", "Sn", "Sn", "Sn", "Sn", "Sn", "Sn", "P", "P", "P", "P", "P", "Ga", "Ga", "Ga", "Ga", "Ga", "As", "As", "As", "As", "As", "Ga", "Ga", "Ga", "Ga", "Ga", "P", "P", "P", "P", "P", "Ga", "Ga", "Ga", "Ga", "Ga", "As", "As", "As", "As", "As", "Ga", "Ga", "Ga", "Ga", "Ga", "P", "P", "P", "P", "P", "Ga", "Ga", "Ga", "Ga", "Ga", "As", "As", "As", "As", "As", "Ga", "Ga", "Ga", "Ga", "Ga", "P", "P", "P", "P", "P", "Ga", "Ga", "Ga", "Ga", "Ga", "As", "As", "As", "As", "As", "Ga", "Ga", "Ga", "Ga", "Ga", "P", "P", "P", "P", "P", "Ga", "Ga", "Ga", "Ga", "Ga", "As", "As", "As", "As", "As", "Ga", "Sn", "Sn", "Sn", "Sn", "Sn", "Sn", "Sn", "Pd", "Pd", "Sn", "Sn", "Sn", "Sn", "Sn", "Sn", "Sn", "Pd", "Pd", "Sn", "Sn", "Sn", "Sn", "Sn", "Sn", "Sn", "Sn", "Pd", "Pd", "Sn", "Sn", "Sn", "Sn"], "cartesian_positions_angstrom": [[-8.066, 0.161, -17.134], [-6.389, -6.424, -17.221], [-2.11, -1.493, -16.74], [-3.976, -5.726, -15.841], [-4.688, 0.178, -16.362], [-4.119, -2.782, -15.614], [-6.522, -5.936, -14.257], [-9.342, -1.962, -14.208], [-6.078, 1.933, -14.195], [-1.283, -1.895, -14.2], [-6.356, -1.991, -14.0], [-1.957, 0.021, -12.584], [-9.752, 0.033, -12.597], [-5.963, -4.026, -12.488], [-9.788, -3.917, -12.524], [-5.906, 0.014, -12.458], [-3.916, -3.939, -11.255], [-3.925, -7.788, -11.215], [-3.889, -0.045, -11.186], [-7.872, -3.976, -11.11], [-7.874, 0.015, -11.129], [-7.869, 2.014, -9.762], [-3.926, -2.001, -9.764], [-3.914, -5.865, -9.752], [-3.936, 1.914, -9.72], [-7.871, -1.972, -9.726], [-5.912, 1.958, -8.297], [-1.963, -1.961, -8.308], [-5.889, -5.896, -8.303], [-5.896, -1.975, -8.307], [-9.823, -1.961, -8.286], [-9.828, -3.934, -6.959], [-1.965, -3.924, -6.957], [-5.894, -3.936, -6.96], [-5.898, -0.009, -6.962], [-1.964, -0.001, -6.961], [-7.861, -3.931, -5.61], [-7.861, 0.0, -5.61], [-3.93, -3.931, -5.61], [-3.93, 0.0, -5.61], [0.0, 0.0, -5.61], [-7.861, -1.965, -4.171], [-7.861, 1.965, -4.171], [-3.93, -1.965, -4.171], [-3.93, 1.965, -4.171], [-3.93, -5.896, -4.171], [-9.826, -1.965, -2.731], [-1.965, -1.965, -2.731], [-5.896, -1.965, -2.731], [-5.896, 1.965, -2.731], [-5.896, -5.896, -2.731], [-9.826, -3.931, -1.39], [-1.965, -3.931, -1.39], [-5.896, -3.931, -1.39], [-5.896, 0.0, -1.39], [-1.965, 0.0, -1.39], [-7.861, -3.931, -0.048], [-7.861, 0.0, -0.048], [-3.93, -3.931, -0.048], [-3.93, 0.0, -0.048], [0.0, 0.0, -0.048], [-7.861, -1.965, 1.39], [-7.861, 1.965, 1.39], [-3.93, -1.965, 1.39], [-3.93, 1.965, 1.39], [-3.93, -5.896, 1.39], [-9.826, -1.965, 2.83], [-1.965, -1.965, 2.83], [-5.896, -1.965, 2.83], [-5.896, 1.965, 2.83], [-5.896, -5.896, 2.83], [-9.826, -3.931, 4.172], [-1.965, -3.931, 4.172], [-5.896, -3.931, 4.172], [-5.896, 0.0, 4.172], [-1.965, 0.0, 4.172], [-7.861, -3.931, 5.513], [-7.861, 0.0, 5.513], [-3.93, -3.931, 5.513], [-3.93, 0.0, 5.513], [0.0, 0.0, 5.513], [-7.865, -1.968, 6.961], [-7.858, 1.96, 6.954], [-3.935, -1.962, 6.95], [-3.934, 1.968, 6.953], [-3.927, -5.896, 6.947], [-5.892, -5.89, 8.372], [-1.968, -1.972, 8.377], [-5.896, 1.973, 8.394], [-5.895, -1.961, 8.39], [-9.833, -1.973, 8.397], [-1.882, 0.006, 9.708], [-5.882, 0.008, 9.73], [-2.038, -3.937, 9.731], [-5.918, -3.938, 9.747], [-9.828, -3.93, 9.78], [-3.839, 0.018, 10.989], [-7.909, 0.038, 10.994], [-7.861, -3.929, 11.12], [-4.001, -3.996, 11.13], [-11.765, -3.895, 11.167], [-3.942, -1.945, 12.436], [-7.94, -1.874, 12.474], [-3.842, 1.909, 12.508], [-7.914, 1.935, 12.521], [-3.97, -5.9, 12.73], [-5.878, 1.416, 13.726], [-5.918, -1.306, 14.06], [-9.76, -1.443, 14.389], [-2.079, -2.377, 14.256], [-5.99, -6.211, 14.543], [-9.062, -4.848, 15.765], [-6.195, -3.483, 15.893], [-7.89, 2.514, 16.39], [-2.442, -0.496, 16.193], [-8.692, -2.39, 16.674], [-7.34, -0.152, 17.255], [-4.139, 0.982, 17.7], [-2.473, -4.583, 18.184], [-4.097, -2.183, 17.517], [-9.97, -3.9, 18.604], [-7.073, -2.776, 19.01], [-1.279, -0.388, 18.879], [-5.771, -0.46, 19.465], [-3.76, -6.189, 19.952], [-8.317, 0.849, 20.078], [-6.332, -5.485, 19.88], [-5.408, 1.949, 20.75], [-3.449, -3.796, 21.175], [-3.472, -0.818, 20.843], [-9.255, -2.526, 21.385], [-6.398, -1.0, 22.19], [-4.492, -6.712, 22.57], [-8.998, -0.168, 22.589], [-7.226, -6.269, 22.57], [-7.854, 2.193, 23.083], [-6.036, -3.861, 22.716], [-9.092, -4.421, 23.667], [-3.009, -0.932, 23.877]]}, "structure_relaxed_in_r2scan": {"lattice_angstrom": [[-7.861, 3.931, 0.0], [-3.93, -7.861, 0.0], [-3.239, -0.832, 41.431]], "species": ["Sn", "Pd", "Pd", "Sn", "Sn", "Sn", "Sn", "Sn", "Sn", "Sn", "Sn", "P", "P", "P", "P", "P", "Ga", "Ga", "Ga", "Ga", "Ga", "As", "As", "As", "As", "As", "Ga", "Ga", "Ga", "Ga", "Ga", "P", "P", "P", "P", "P", "Ga", "Ga", "Ga", "Ga", "Ga", "As", "As", "As", "As", "As", "Ga", "Ga", "Ga", "Ga", "Ga", "P", "P", "P", "P", "P", "Ga", "Ga", "Ga", "Ga", "Ga", "As", "As", "As", "As", "As", "Ga", "Ga", "Ga", "Ga", "Ga", "P", "P", "P", "P", "P", "Ga", "Ga", "Ga", "Ga", "Ga", "As", "As", "As", "As", "As", "Ga", "Ga", "Ga", "Ga", "Ga", "P", "P", "P", "P", "P", "Ga", "Ga", "Ga", "Ga", "Ga", "As", "As", "As", "As", "As", "Ga", "Sn", "Sn", "Sn", "Sn", "Sn", "Sn", "Sn", "Pd", "Pd", "Sn", "Sn", "Sn", "Sn", "Sn", "Sn", "Sn", "Pd", "Pd", "Sn", "Sn", "Sn", "Sn", "Sn", "Sn", "Sn", "Sn", "Pd", "Pd", "Sn", "Sn", "Sn", "Sn"], "cartesian_positions_angstrom": [[-7.976, 0.288, -17.294], [-6.259, -6.367, -17.191], [-2.17, -1.465, -16.717], [-3.901, -5.548, -15.861], [-4.64, 0.382, -16.347], [-4.345, -2.673, -15.891], [-6.383, -5.942, -14.234], [-9.34, -1.979, -14.157], [-6.235, 1.955, -14.211], [-1.394, -1.902, -14.195], [-6.36, -1.99, -13.953], [-1.956, 0.013, -12.543], [-9.773, 0.028, -12.573], [-5.943, -4.016, -12.464], [-9.789, -3.938, -12.522], [-5.931, 0.038, -12.457], [-3.909, -3.934, -11.232], [-3.923, -7.799, -11.206], [-3.911, -0.038, -11.19], [-7.874, -3.988, -11.116], [-7.886, 0.016, -11.122], [-7.865, 2.012, -9.741], [-3.928, -1.99, -9.75], [-3.916, -5.868, -9.74], [-3.942, 1.911, -9.708], [-7.874, -1.98, -9.723], [-5.911, 1.955, -8.285], [-1.965, -1.956, -8.301], [-5.891, -5.899, -8.299], [-5.897, -1.976, -8.304], [-9.826, -1.964, -8.282], [-9.827, -3.935, -6.95], [-1.964, -3.923, -6.953], [-5.895, -3.935, -6.954], [-5.899, -0.012, -6.952], [-1.964, 0.002, -6.95], [-7.861, -3.931, -5.61], [-7.861, 0.0, -5.61], [-3.93, -3.931, -5.61], [-3.93, 0.0, -5.61], [0.0, 0.0, -5.61], [-7.861, -1.965, -4.171], [-7.861, 1.965, -4.171], [-3.93, -1.965, -4.171], [-3.93, 1.965, -4.171], [-3.93, -5.896, -4.171], [-9.826, -1.965, -2.731], [-1.965, -1.965, -2.731], [-5.896, -1.965, -2.731], [-5.896, 1.965, -2.731], [-5.896, -5.896, -2.731], [-9.826, -3.931, -1.39], [-1.965, -3.931, -1.39], [-5.896, -3.931, -1.39], [-5.896, 0.0, -1.39], [-1.965, 0.0, -1.39], [-7.861, -3.931, -0.048], [-7.861, 0.0, -0.048], [-3.93, -3.931, -0.048], [-3.93, 0.0, -0.048], [0.0, 0.0, -0.048], [-7.861, -1.965, 1.39], [-7.861, 1.965, 1.39], [-3.93, -1.965, 1.39], [-3.93, 1.965, 1.39], [-3.93, -5.896, 1.39], [-9.826, -1.965, 2.83], [-1.965, -1.965, 2.83], [-5.896, -1.965, 2.83], [-5.896, 1.965, 2.83], [-5.896, -5.896, 2.83], [-9.826, -3.931, 4.172], [-1.965, -3.931, 4.172], [-5.896, -3.931, 4.172], [-5.896, 0.0, 4.172], [-1.965, 0.0, 4.172], [-7.861, -3.931, 5.513], [-7.861, 0.0, 5.513], [-3.93, -3.931, 5.513], [-3.93, 0.0, 5.513], [0.0, 0.0, 5.513], [-7.858, -1.968, 6.958], [-7.852, 1.96, 6.948], [-3.929, -1.961, 6.948], [-3.928, 1.968, 6.952], [-3.918, -5.895, 6.942], [-5.881, -5.889, 8.373], [-1.959, -1.978, 8.376], [-5.892, 1.972, 8.396], [-5.887, -1.962, 8.396], [-9.825, -1.975, 8.398], [-1.866, 0.003, 9.689], [-5.877, 0.009, 9.725], [-2.025, -3.941, 9.722], [-5.911, -3.938, 9.74], [-9.819, -3.932, 9.768], [-3.822, 0.023, 10.967], [-7.903, 0.024, 11.001], [-7.856, -3.939, 11.114], [-3.99, -4.002, 11.123], [-11.754, -3.901, 11.16], [-3.909, -1.937, 12.4], [-7.917, -1.895, 12.469], [-3.814, 1.908, 12.487], [-7.908, 1.932, 12.518], [-3.958, -5.908, 12.711], [-5.858, 1.39, 13.696], [-5.872, -1.325, 14.04], [-9.747, -1.444, 14.372], [-2.082, -2.381, 14.258], [-5.968, -6.204, 14.543], [-9.07, -4.847, 15.72], [-6.174, -3.489, 15.888], [-7.917, 2.517, 16.387], [-2.497, -0.492, 16.206], [-8.666, -2.432, 16.656], [-7.446, -0.157, 17.254], [-4.172, 1.027, 17.647], [-2.544, -4.597, 18.106], [-4.14, -2.16, 17.625], [-10.031, -3.89, 18.562], [-7.172, -2.739, 19.088], [-1.3, -0.439, 18.889], [-5.791, -0.452, 19.377], [-3.8, -6.212, 19.927], [-8.306, 0.881, 20.03], [-6.332, -5.427, 19.832], [-5.321, 1.942, 20.605], [-3.42, -3.786, 21.073], [-3.526, -0.818, 20.842], [-9.302, -2.47, 21.408], [-6.409, -0.895, 22.154], [-4.523, -6.765, 22.524], [-8.975, -0.045, 22.544], [-7.217, -6.268, 22.552], [-8.203, 2.29, 23.646], [-6.035, -3.816, 22.557], [-9.347, -4.593, 23.458], [-3.271, -0.927, 23.908]]}}], "notes_on_the_results": {"notes": ["in cell 2 the two interfaces together are rich in the semiconductor's anions, as the search could choose among a face's endings and add atoms; a real contact with fewer to draw on could have another barrier", "the search could add or remove atoms at the chemical potentials given, as if from a reservoir, and the interface energy includes what that gained; had the two crystals been their only source, with pure elements left over or the alloy's proportions shifted, the same cells would give 0.85 J/m², or less if those elements reacted in turn", "along (001) this ordered alloy is a stack of pure planes, and the search tried only three of each face's four endings, so which parent compound's layer meets the contact, and a surplus of up to a plane, may come from that limit or from only a slight preference"]}, "run_times": ["structure search with the learned potential PET-MAD, 3 runs (139 to 148 atoms): 574 to 1,079 s each on 16 vCPUs (AMD EPYC).", "r²SCAN relaxation in our DFT code (139 atoms): 428 s on 16 vCPUs (Intel Xeon).", "r²SCAN single point in our DFT code (139 atoms): 339 s on 60 vCPUs (AMD EPYC).", "structure search with the learned potential PET-MAD (147 atoms): 817 s on 16 vCPUs (Intel Xeon).", "r²SCAN relaxation of a contact's cell in our DFT code (147 atoms): 161 s on 16 vCPUs (AMD EPYC).", "r²SCAN single point of a contact's cell in our DFT code (147 atoms): 162 s on 32 vCPUs (AMD EPYC).", "r²SCAN single point of the bulk semiconductor in our DFT code (4 atoms): 4 s on 16 vCPUs (AMD EPYC).", "r²SCAN single points of the bulk references in our DFT code, 7 runs (1 to 10 atoms): 3 to 11 s each on 8 vCPUs (AMD EPYC, Intel Xeon)."]}